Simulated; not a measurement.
{"formula": "YFe4Ge2", "space_group": "P4_2/mnm", "property": "Raman spectrum", "method": {"name": "harmonic modes at Γ, from force constants by displacements in r²SCAN", "program": "The DFT code, with our own scripts for the modes and their symmetries", "known_error": "In our tests on 8 metals, half of 23 measured Raman lines were met within 2.1%, but three were 13 to 15% off."}, "notes": ["Only a few kinds of bond are examined in naming a mode's motion, so it may also stretch others.", "The lines' areas aren't calculated.", "Scattering by magnons is left out.", "The k-points can move a metal's low modes far: in our tests a denser mesh raised one by half in one metal, and made a large imaginary one real in another.", "The remaining notes are on the crystal's structure and ground state.", "r²SCAN puts the magnetic metals Cr, Fe and Co too low in energy beside many of their compounds, so one that has been made can seem unstable, most of all where that element is among its competing phases.", "r²SCAN can give a metal moments that are too large, or that the real one lacks, and can choose the wrong order."], "caution": "Some of these results are doubtful; see the notes after them.", "structure": {"cell": {"a": 7.727, "c": 3.562}, "sites": [["Y", "2a", 0, 0, 0], ["Fe", "8i", 0.1515, 0.5774, 0], ["Ge", "4f", 0.2825, 0.2825, 0]], "relaxed_in": "r²SCAN", "starting_structure": "a calculated one from the Materials Cloud three-dimensional crystals database, as copied in the data set Massive Atomic Diversity"}, "values": {"lines_allowed_by_symmetry": 12, "strongest_line_cm-1": null, "strongest_line_percent_of_area": null, "strongest_line_efficiency_1e-9_per_cm_per_sr": null, "total_efficiency_1e-9_per_cm_per_sr": null, "lines": [{"frequency_cm-1": 84, "symmetry": "Eg", "kinetic_energy_and_motion": "Fe 64%, Ge 36%"}, {"frequency_cm-1": 93, "symmetry": "B1g", "kinetic_energy_and_motion": "Ge 53%, Fe 47%"}, {"frequency_cm-1": 129, "symmetry": "A1g", "kinetic_energy_and_motion": "Ge 66%, Fe 34%"}, {"frequency_cm-1": 142, "symmetry": "B2g", "kinetic_energy_and_motion": "Ge 64%, Fe 36%"}, {"frequency_cm-1": 153, "symmetry": "B1g", "kinetic_energy_and_motion": "Fe 100%"}, {"frequency_cm-1": 159, "symmetry": "Eg", "kinetic_energy_and_motion": "Fe 99%"}, {"frequency_cm-1": 194, "symmetry": "B2g", "kinetic_energy_and_motion": "Fe 67%, Ge 33%"}, {"frequency_cm-1": 203, "symmetry": "A1g", "kinetic_energy_and_motion": "Fe 75%, Ge 25%"}, {"frequency_cm-1": 245, "symmetry": "B2g", "kinetic_energy_and_motion": "Fe 97%; stretches Fe–Ge"}, {"frequency_cm-1": 253, "symmetry": "Eg", "kinetic_energy_and_motion": "Ge 63%, Fe 37%; stretches Fe–Ge"}, {"frequency_cm-1": 266, "symmetry": "A1g", "kinetic_energy_and_motion": "Fe 91%; stretches Fe–Ge"}, {"frequency_cm-1": 302, "symmetry": "B1g", "kinetic_energy_and_motion": "Fe 53%, Ge 47%; stretches Fe–Ge"}], "optical_modes_by_where_symmetry_allows_them": {"Raman": "3A1g + 3B1g + 3B2g + 3Eg", "infrared": "2A2u + 7Eu", "neither Raman nor infrared": "A1u + 3A2g + 3B1u + B2u"}}, "ground_state": {"method": "r²SCAN", "program": "dft", "energy_above_hull_meV_per_atom": 69, "magnetic_order": "ferromagnetic"}, "notes_on_the_results": {"notes": ["In r²SCAN the crystal has no gap, so any laser would be in resonance.", "A separate calculation of its harmonic spectrum, by frozen waves, found no imaginary mode at its own wavevectors.", "The remaining notes are on the crystal's structure and ground state.", "Another structure of this formula, one from the Materials Project in space group Pnnm, lies 26 meV per atom below the crystal."]}, "run_times": {"this_property": ["r²SCAN finite-difference Γ-point phonons with their ground state (14 atoms, 400 k-points, spin-polarised): 13 min on 16 vCPUs (AMD EPYC)."]}}